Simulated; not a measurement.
{"formula": "NbB2", "space_group": "P6/mmm", "property": "an error bar on a formation energy", "method": {"name": "BEEF-vdW's ensemble, starting from the crystal as relaxed in r²SCAN", "program": "VASP 6.6.1", "settings": {"compare": "elements"}, "run_in": "BEEF-vdW", "as_run": ["Energies in BEEF-vdW, by VASP. Each spread is one standard deviation over its ensemble of functionals, with the structures and densities held.", "The crystal was relaxed again in BEEF-vdW, without spin, as its ground state had no moments, and its volume grew by 0.6%."], "by_quantity": ["formation energy: BEEF-vdW, with its ensemble's spread"], "in_general": "The crystal, its elements and competing phases are relaxed in BEEF-vdW, a trained functional with an ensemble of variants (Wellendorff et al., 2012). Of our 124 nonmagnetic compounds, 65% had a measured enthalpy within one spread. BEEF-vdW's formation enthalpies were 0.18 eV per atom too shallow for insulators, 0.12 for carbides, nitrides and borides, and about right for intermetallics. The spread misses errors that all variants share, as in NiO. VASP gives the energies, their parts, forces and stresses, and ASE makes the ensemble's members from the parts. Our own scripts step the structures to their minima, take differences between phases, and work out the members' spread and shares."}, "notes": ["Energies in BEEF-vdW, by VASP. Each spread is one standard deviation over its ensemble of functionals, with the structures and densities held.", "It wasn't set against any competing phase."], "values": {"formation_energy_in_BEEF-vdW_in_eV_per_atom": -0.733, "spread_of_the_formation_energy_over_BEEF-vdW's_ensemble_in_eV_per_atom": 0.128}, "structure": {"cell": {"a": 3.103, "c": 3.322}, "sites": [["Nb", "1a", 0, 0, 0], ["B", "2d", "1/3", "2/3", 0.5]], "relaxed_in": "r²SCAN", "starting_structure": "a calculated one from the Materials Project"}, "notes_on_the_results": {"notes": ["The crystal was relaxed again in BEEF-vdW, without spin, as its ground state had no moments, and its volume grew by 0.6%.", "Formation energy: −0.733 eV per atom, with a spread of 0.128, from bcc Nb (space group Im-3m) and α-rhombohedral B (space group R-3m)."], "on_the_method": {"uncertainty_of_the_calculation": {"formation energy": "0.13 eV per atom"}}}, "run_times": {"this_calculation": ["VASP, BEEF-vdW single point (3 atoms, 6×6×6 k-mesh, light settings): 30 s on 16 vCPUs (AMD EPYC).", "The learned potential PET-OMat, finite-difference Hessian to precondition DFT's relaxation, 2 runs (3 atoms): 8 to 9 s each on 4 vCPUs (Intel Xeon).", "VASP, BEEF-vdW relaxation, 2 runs (3 atoms, 3 steps): 37 s (900 k-points) and 96 s (4,624 k-points) on 16 vCPUs (AMD EPYC).", "VASP, BEEF-vdW single point with its error ensemble, 3 runs: from 22 s (1 atom, 19×19×19 k-mesh) to 37 s (3 atoms, 4,624 k-points) on 16 vCPUs (AMD EPYC), summing to 95 s.", "Together these used 70 vCPU-minutes."]}}